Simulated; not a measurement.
{"formula": "PbB2S4", "space_group": "Cccm", "property": "refractive index and optical absorption", "method": {"name": "r²SCAN by independent particles, moved to HSE06's gap, without excitons, local fields, phonons or spin–orbit coupling", "program": "dft", "known_error": "In our tests on 54 crystals with direct gaps over 1.2 eV, it missed the refractive index measured below the gap by 3% on average, while Abbe numbers were about a quarter too high, and absorption near the edge was often only half the measured."}, "notes": ["If p, d or f levels of Pb form a band edge, spin–orbit coupling mixes them, which can brighten a weak or forbidden transition, though not one that parity forbids.", "The onsets share the error of HSE06's gap. In our tests on 56 compounds of Tl, Pb or Bi, HSE06 without spin–orbit coupling missed the measured gap by 0.5 eV on average, and was usually too wide.", "Coordinates of k are in the reciprocal axes of the conventional cell.", "The remaining notes are on the crystal's structure and ground state.", "The gap in r²SCAN is typically 20 to 30% too narrow, by our tests.", "With spin–orbit coupling a gap in r²SCAN is usually too narrow, so it needn't be nearer the real one than the gap without."], "caution": "Some of these results are doubtful; see the notes after them.", "values": {"refractive_index_at_long_wavelengths": 2.58, "electronic_permittivity": 6.67, "refractive_index_at_589_nm": 2.76, "refractive_index_at_589_nm_by_polarisation": {"along a": 2.69, "along b": 2.8, "along c": 2.78}, "birefringence_at_long_wavelengths": 0.065, "birefringence_at_589_nm": 0.112, "abbe_number": 12, "onset_of_direct_absorption_at_1_per_μm_eV": 3.39, "onset_above_band_gap_eV": 0.58, "onset_of_direct_absorption_at_10_per_μm_eV": 3.53, "direct_absorption_at_589_nm_per_μm": 0, "efficiency_of_an_ideal_solar_cell_0.5_μm_thick_by_direct_absorption_percent": 1.8}, "structure": {"cell": {"a": 5.177, "b": 10.234, "c": 10.254}, "sites": [["Pb", "4a", 0, 0, 0.25], ["B", "8l", 0.0003, 0.2538, 0], ["S", "8k", 0.25, 0.25, 0.1401], ["S", "8l", 0.2447, 0.89, 0]], "relaxed_in": "r²SCAN", "starting_structure": "a calculated one from the Alexandria database"}, "ground_state": {"method": "r²SCAN", "program": "dft", "energy_above_hull_meV_per_atom": 17, "magnetic_order": "none"}, "notes_on_the_results": {"notes": ["Every transition is moved up by 0.49 eV, which makes the least direct gap 2.94 eV, as in HSE06. The band gap in HSE06 is 2.81 eV, and without phonons nothing is absorbed between the two.", "The transition across r²SCAN's least direct gap, at a point near k = (0.41, 0.13, 0), is weak: its Kane energy 2|p|²/m is 0.01 eV, as a mean over polarisations (0.00 along a, 0.00 along b and 0.04 along c). The first transition at that point whose mean Kane energy is 1 eV or more lies 0.83 eV higher.", "Direct absorption that is under 1 per μm, but can still matter in a thick piece, begins at the least direct gap of 2.94 eV.", "The polarisations' onsets lie close together: their spread, from where one reaches 1 per μm to where all do, is 0.07 eV.", "Up to 10 eV, the mean ε₂, smoothed by 0.1 eV, has peaks of 9.6 at 4.4 eV, 8.8 at 5.4 eV and 7.6 at 7.6 eV.", "Sunlight (AM1.5G) offers 3.0 mA/cm² above the band gap of 2.81 eV, of which a film 500 nm thick on a mirror, with no reflection at its front, absorbs 0.8 by direct transitions. With only the radiative loss of a perfect absorber with that gap, a film's efficiency would be 1.8%.", "Spin–orbit coupling, which is left out, narrows the least direct gap by 0.42 eV, and may move the onsets by as much. The Abbe number would be lower, with the edge so near to blue light. A solar cell's efficiency could be far from this one.", "The remaining notes are on the crystal's structure and ground state.", "The crystal lies 17 meV per atom above another structure of this formula, one built by analogy with a form of SrB₂S₄, in space group P2_1/c."]}, "run_times": {"this_property": ["HSE06 single point with band energies (14 atoms, 75 k-points, bands at 7 k-points): 17 s on 16 vCPUs (AMD EPYC).", "r²SCAN single point with independent-particle optics (14 atoms, 81 k-points, 97 bands, k·p interpolation between the k-points): 71 s on 4 vCPUs (Intel Xeon).", "r²SCAN single point with independent-particle optics (14 atoms, 81 k-points, 1 k-point for the optics, 23 empty bands): 18 s on 4 vCPUs (Intel Xeon).", "Together these used 10 vCPU-minutes."]}}